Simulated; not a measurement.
{"molecule": "Ir(SiH3)(CO)3", "what": "The cross section and rate for the ionisation of tricarbonyl(silyl)iridium by electrons, with its polarisability, in the gas", "formula": "C3H3IrO3Si", "ligands": {"SiH3": "silyl", "CO": "carbonyl"}, "about": "Each species is calculated as one molecule in vacuum, in its lowest form found. Molecules are chosen to fill series, and some have never been made.", "series": ["The ions of M(SiH3)(CO)3, in the gas", "The ions of Ir(CO)3X, in the gas", "The ions of Ir(SiH3)(CO)ₙ, in the gas"], "method": {"structure": "The lowest form found of the neutral, a singlet, from starts that the learned potential OrbMol-v2 proposed. It was relaxed in ωB97X-D3(BJ), in PySCF.", "cross_section": "The binary-encounter-Bethe (BEB) model of Kim and Rudd (Phys. Rev. A 50, 3954), a formula with no fitted constant, on the binding and kinetic energies of Hartree–Fock orbitals from PySCF 2.15.1. Those are in def2-TZVP. The level with the largest share (77%) of the orbital that ωB97X-D3(BJ)'s ion lacks is moved to ωB97M-V's vertical ionisation energy, as is any that lies above that, and the others keep Hartree–Fock's energies, which are often too deep. The rates depend strongly on those levels, so they're rougher than the peak. It's the total over all the ions that a collision gives, but leaves out excitation followed by autoionisation. Orbitals of like energies are listed together. Atoms beyond Ne have that basis uncontracted, and SBKJC core potentials, after Huo and Kim (Chem. Phys. Lett. 319, 576). Ionisation from those cores is left out.", "on_G₀W₀'s_levels": "The same sum, on ωB97X-D3(BJ)'s orbitals in that basis, with their binding energies from PySCF's G₀W₀ (density-fitted, by analytic continuation), and with no level moved. Each estimates a band of the photoelectron spectrum, without spin–orbit coupling, though beyond about 20 eV a real band often breaks up into satellites. Levels that DFT puts deeper than 40 eV only keep DFT's energies, and are marked so. A level's make-up is Löwdin's, in the free atoms' orbitals.", "dipole_and_polarisability": "ωB97M-V without its VV10 term, in PySCF, with all electrons in x2c-TZVPPall and diffuse functions. The polarisability is the electronic part alone, from the dipole in small static fields."}, "checks_against_measurements": ["On 1 measured peak cross section of a transition metal's compound, BEB on Hartree–Fock's levels is off by 0.30 Å² (2.0%), but that is too few to judge. BEB on G₀W₀'s levels is off by 9.7%.", "The rates, and the cross sections away from the peak, aren't checked.", "On 23 measured first photoelectron bands of transition metals' compounds (mostly closed shells), G₀W₀ is off by a mean of 0.25 eV (2.6%) and at most 0.7 eV, which passes the limit of 5% that was set beforehand. Their deeper levels aren't checked.", "On 16 measured polarisabilities (of hydrides, halides, three metallocenes and OsO4), ωB97M-V is off by a mean of 0.31 Å³ (3.6%), which passes the limit of 6% that was set beforehand, as do its trends. It had no case like this one, so this counts as unchecked."], "vertical_ionisation_energy_eV": {"ωB97M-V": 8.6, "PBE0-D3(BJ)": 8.72, "r²SCAN-D4": 8.81, "B2GP-PLYP-D3(BJ)": 8.92, "CCSD(T)": 8.81}, "Hartree–Fock_orbitals_[binding_eV,kinetic_eV,electrons]": [[9.8, 39.4, 2, "moved to the ionisation energy"], [10.4, 36.4, 2], [10.9, 51.2, 2], [11.3, 54.7, 2], [11.8, 46.0, 2], [12.8, 23.4, 2], [12.9, 17.6, 2], [17.4, 51.8, 2], [17.9, 44.7, 2], [18.1, 52.6, 8], [18.6, 49.2, 2], [18.8, 41.0, 2], [19.4, 33.0, 2], [20.5, 53.7, 2], [22.6, 69.7, 4], [23.5, 55.5, 2], [41.8, 77.9, 6], [66.7, 59.8, 6], [114.1, 45.6, 2], [310.6, 436.2, 6], [562.8, 794.4, 6]], "BEB_cross_section_Å²": {"10 eV": 0.235, "12 eV": 0.904, "15 eV": 2.72, "20 eV": 5.76, "30 eV": 11.2, "50 eV": 15.9, "70 eV": 17.1, "100 eV": 17.0, "200 eV": 14.0, "500 eV": 8.47, "1000 eV": 5.21}, "its_peak": {"eV": 81, "Å²": 17.2}, "BEB_rate_coefficient_for_Maxwellian_electrons_m³_per_s": {"kT = 2 eV": {"value": 5e-16, "with_the_methods'_highest_and_lowest_ionisation_energies": [4.5e-16, 5e-16]}, "kT = 3 eV": {"value": 3.7e-15, "with_the_methods'_highest_and_lowest_ionisation_energies": [3.5e-15, 3.7e-15]}, "kT = 5 eV": {"value": 2.2e-14, "with_the_methods'_highest_and_lowest_ionisation_energies": [2.2e-14, 2.2e-14]}, "kT = 10 eV": {"value": 1.1e-13, "with_the_methods'_highest_and_lowest_ionisation_energies": [1.1e-13, 1.1e-13]}}, "on_G₀W₀'s_levels": {"G₀W₀_levels_[binding_eV,kinetic_eV,electrons,make-up]": [[8.6, 46.8, 2, "76% Ir 5d"], [9.4, 51.0, 2, "75% Ir 5d"], [9.8, 31.6, 2, "39% Si 3p, 21% Ir 5d"], [9.9, 55.4, 2, "80% Ir 5d"], [10.7, 46.5, 2, "56% Ir 5d"], [12.1, 25.5, 2, "43% H 1s, 27% Si 3p"], [12.2, 17.4, 2, "50% H 1s, 37% Si 3p"], [15.3, 52.7, 2, "33% C 2s, 28% C 2p"], [16.3, 47.5, 2, "53% O 2p"], [16.5, 53.3, 10, "59% O 2p, 29% C 2p"], [16.9, 48.8, 2, "53% O 2p, 34% C 2p"], [17.4, 45.9, 2, "32% O 2p"], [17.9, 38.3, 2, "33% O 2p, 25% Si 3s"], [19.5, 68.4, 4, "48% O 2p, 22% C 2s"], [20.2, 50.1, 2, "31% C 2s"], [35.4, 79.1, 6, "57% O 2s"], [59.6, 60.5, 4, "98% Ir 5p", "DFT's"], [60.4, 60.1, 2, "97% Ir 5p", "DFT's"], [103.0, 46.7, 2, "95% Ir 5s", "DFT's"], [283.9, 435.4, 6, "99% C 1s", "DFT's"], [526.0, 793.7, 6, "100% O 1s", "DFT's"]], "BEB_cross_section_Å²": {"10 eV": 0.327, "12 eV": 1.46, "15 eV": 3.7, "20 eV": 7.64, "30 eV": 13.8, "50 eV": 18.8, "70 eV": 20.0, "100 eV": 19.6, "200 eV": 16.0, "500 eV": 9.58, "1000 eV": 5.87}, "its_peak": {"eV": 77, "Å²": 20.0}, "BEB_rate_coefficient_for_Maxwellian_electrons_m³_per_s": {"kT = 2 eV": 7.3e-16, "kT = 3 eV": 5.1e-15, "kT = 5 eV": 3e-14, "kT = 10 eV": 1.4e-13}, "agreement": "Its first level, at 8.56 eV, is 2% below ωB97M-V's vertical ionisation energy without its spin–orbit shift. Its peak is 16% above that on Hartree–Fock's levels, and its rate at kT = 3 eV is 39% above theirs."}, "in_ωB97M-V": {"dipole_moment_D": 1.55, "mean_polarisability_Å³": 17.1}, "atoms_in_ωB97X-D3(BJ)_Å": "Ir 0.000 0.000 0.000; Si -0.094 1.603 -1.840; H -1.278 1.354 -2.709; H 1.107 1.488 -2.714; H -0.173 3.025 -1.409; C 0.073 -1.261 -1.452; O 0.114 -1.963 -2.341; C -0.085 1.571 1.103; O -0.136 2.519 1.723; C 0.082 -1.287 1.447; O 0.133 -2.041 2.295", "run_times": ["ωB97X-D3(BJ) relaxations of a neutral species, with its vibrations, and its single points in four functionals and with spin–orbit coupling, and its ions at that structure, its Hartree–Fock orbitals and its dipole in small fields, in PySCF (11 atoms): 1,537 s on 8 vCPUs (AMD EPYC).", "ωB97X-D3(BJ) single points of a neutral and its cation, with the neutral's Hartree–Fock orbitals and G0W0 levels, in PySCF (11 atoms): 129 s on 8 vCPUs (AMD EPYC)."]}